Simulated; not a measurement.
{"material": "amorphous SiO₂/largely crystalline HfO₂ with an oxide layer of 75% Sr and 25% Ge", "family": "dipole layers between amorphous silica and largely crystalline hafnia", "design": {"dopant": "Ge", "codopant": "Sr", "share": 75}, "added_cations_1e14_per_cm2": {"Ge": 1.81, "Sr": 5.44}, "method": "Learned potentials made this structure. NEP89 quenched the two films, and PET-MAD relaxed them, and then, with every mass set to 25 u, melted the middle of the stack at 5000 K, held it at 3200 K for 4.5 ps, cooled it to 1400 K in 9 ps and then to 100 K, and relaxed it. r²SCAN at 500 eV (PAW, Γ point, dipole correction) then relaxed it for up to 12 steps, towards 0.12 eV/Å. Atoms tagged 0 stayed where the potentials put them, and those tagged 2 moved as one body. The undoped stacks' and crystalline oxides' values were calculated beforehand in the DFT code, with the same PAW files. A threshold shift is the vacuum step of a blank, which is the same stack with a layer of HfO₂, less this stack's.", "check_against_measurements": "This method missed its check: for six elements, differences between mean shifts were 0.32 V off, where 0.25 was allowed and predicting no change gives 0.44. That supports a large change's direction, and not its size. The other quantities are unchecked. No measured shift was compared for Ge. Measured with Sr alone, in other stacks: the most negative of five caps of unknown dose (Kirsch et al., Applied Physics Letters, 2008), whose shifts were 0.25 to 0.6 V in size (Sivasubramani et al., VLSI Symposium 2007).", "limits": "There is no silicon channel, gate metal or fixed charge, and the layer was put at the interface by hand. The potentials have no explicit long-range electrostatics. PET-MAD's energies favour large dipoles more than r²SCAN's do, so it probably exaggerates differences between layers. The slab's free faces can set its gap. The melt's height is fixed by an assumed volume for each oxide, which the added thickness mostly repeats.", "note": "This is one small glass. Its step scatters from glass to glass by 0.6 to 1.2 V, depending on the layer, so only the mean of many is a prediction. A state's shares are as the DFT code divides it among the atoms, and another division would give other shares.", "zero_of_the_shifts": "The blank only adds HfO₂ to HfO₂, which should shift nothing, yet its vacuum step lies 0.26 ± 0.05 V from that of the stack with no layer, for an unknown cause. So the zero of these shifts is unsure by about that much, and those from the blank were mostly more negative than the measured ones.", "threshold_shift_of_all_cells_V": {"mean": -0.923, "standard_error": 0.083, "cells": 128, "mean_from_the_stack_with_no_layer": -0.659}, "r2SCAN": {"vacuum_step_hafnia_less_silica_eV": -0.166, "slab_gap_eV": 3.866, "highest_filled_state_shares": {"O": 0.96, "Si": 0.01, "Hf": 0.01, "Sr": 0.01, "Ge": 0.02}, "lowest_empty_state_shares": {"O": 0.59, "Si": 0.07, "Hf": 0.1, "Sr": 0.14, "Ge": 0.1}, "threshold_shift_V": -0.75, "largest_force_left_eV_per_angstrom": 0.64, "dopants": {"Ge": {"effective_coordination_number": 4.5, "oxygen_bond_angstrom": 1.822, "share_of_its_oxygens_on_Si": 0.67, "share_of_its_oxygens_on_Hf": 0.22}, "Sr": {"effective_coordination_number": 5.24, "oxygen_bond_angstrom": 2.549, "share_of_its_oxygens_on_Si": 0.6, "share_of_its_oxygens_on_Hf": 0.48}}, "Si_O_Si_bridges": 42, "oxygens_on_one_Si": 13, "O_O_bonds": 0}, "structure_from_the_learned_potentials": {"cell_angstrom": [10.5, 10.5, 30.0], "elements": "O O O O O O O O O O Si O O Si O Si O Si Si Si O O Si O Si Si O O O O O O O O O Si Si Si Si O O O O Si Si Si Si O O O O O O Si O Si Si Si O Si Si O O O Si O O O O O O O O O Hf O O Hf O O O O Hf Hf O Hf Hf O O O O O O O Hf Hf Hf O O O Hf O O O O Hf O O O O O Hf Hf O O O O Hf O O O Hf Hf O O Hf Hf O O O Hf O Hf O O Hf Hf O Hf O Hf O O O O Sr O Sr Sr O Sr O O Ge Ge Sr Sr O O O O O", "tags": "111111010110011001101100110001111110100000001100101011010100010101000000212212122222111121121111122112211112221212222211212122112222211111212211111111111111111111", "positions_angstrom": [[2.012, 5.035, 11.129], [2.004, 9.774, 12.903], [8.371, 9.444, 10.55], [0.22, 10.437, 11.212], [10.147, 3.856, 10.848], [2.533, 9.507, 15.405], [4.453, 9.65, 7.228], [10.177, 0.262, 13.774], [8.537, 1.467, 6.78], [9.532, 6.216, 11.544], [3.045, 5.905, 12.057], [7.376, 3.233, 5.467], [0.946, 4.693, 7.469], [2.944, 5.524, 14.918], [5.565, 0.291, 11.082], [6.876, 3.673, 9.39], [5.668, 2.308, 6.992], [8.552, 0.045, 14.175], [1.262, 3.591, 10.878], [7.638, 4.477, 6.508], [7.632, 4.617, 10.469], [6.989, 2.113, 9.827], [7.037, 1.801, 6.252], [3.736, 7.984, 9.287], [3.481, 0.377, 15.757], [9.755, 10.046, 9.954], [4.227, 7.091, 6.881], [0.634, 2.072, 7.06], [2.06, 8.692, 7.362], [10.27, 8.333, 12.89], [2.471, 7.294, 12.637], [4.375, 6.197, 11.149], [8.488, 9.517, 15.372], [1.762, 2.503, 11.929], [10.042, 6.332, 16.81], [10.15, 5.696, 7.492], [9.256, 7.07, 12.871], [1.544, 3.213, 7.798], [5.978, 0.838, 9.639], [6.539, 0.26, 5.875], [0.088, 8.867, 9.194], [5.784, 6.479, 8.857], [7.687, 3.846, 8.006], [4.573, 2.698, 8.118], [7.293, 8.934, 11.702], [5.019, 7.242, 10.094], [0.469, 8.68, 7.612], [9.09, 5.178, 6.367], [6.067, 8.235, 10.85], [5.279, 3.87, 9.032], [4.634, 9.115, 13.448], [10.352, 9.984, 6.836], [3.344, 4.985, 13.412], [0.432, 9.772, 12.688], [9.738, 0.863, 8.967], [10.205, 5.45, 15.485], [5.798, 6.813, 7.25], [9.2, 5.107, 10.442], [4.536, 1.378, 9.074], [9.944, 0.983, 7.366], [3.575, 8.362, 7.698], [7.772, 7.672, 12.645], [6.461, 5.6, 6.421], [2.608, 1.03, 16.97], [6.073, 9.755, 7.091], [8.066, 1.573, 14.533], [9.519, 5.755, 8.986], [6.605, 8.215, 6.939], [3.15, 3.108, 7.457], [6.627, 10.364, 8.507], [1.504, 2.949, 9.386], [10.481, 7.232, 7.095], [4.575, 1.387, 22.716], [9.599, 1.536, 16.906], [1.072, 8.108, 24.106], [1.07, 9.362, 22.522], [6.354, 8.016, 20.671], [6.321, 5.524, 23.005], [4.704, 5.247, 18.827], [1.075, 6.637, 22.718], [6.321, 4.149, 24.475], [8.068, 9.364, 22.523], [9.822, 5.526, 23.005], [4.574, 2.857, 24.107], [2.738, 8.134, 20.066], [1.148, 3.983, 20.344], [9.738, 1.394, 19.183], [4.547, 0.241, 19.014], [8.072, 6.64, 22.715], [9.821, 2.785, 20.67], [2.969, 2.742, 20.271], [1.075, 4.111, 22.526], [6.98, 3.253, 16.293], [6.361, 0.008, 20.858], [5.466, 4.329, 17.074], [1.114, 9.19, 20.47], [2.638, 1.185, 19.008], [2.824, 1.709, 24.533], [2.822, 4.15, 24.484], [0.929, 10.342, 18.792], [8.059, 3.868, 20.464], [9.817, 1.71, 24.533], [2.824, 6.961, 24.533], [9.753, 5.304, 20.829], [9.764, 0.015, 20.828], [6.354, 6.578, 19.161], [0.957, 5.344, 18.879], [6.322, 9.401, 24.481], [8.072, 1.392, 22.707], [4.572, 6.639, 22.714], [2.708, 0.081, 20.838], [9.82, 0.274, 23.006], [4.567, 3.965, 20.403], [6.321, 6.958, 24.532], [9.822, 6.96, 24.531], [4.578, 9.363, 22.52], [4.569, 4.112, 22.524], [2.822, 0.275, 23.005], [10.048, 7.977, 20.069], [5.034, 0.035, 15.991], [1.071, 1.387, 22.722], [4.588, 9.136, 20.278], [4.574, 8.108, 24.105], [8.007, 5.153, 18.892], [2.822, 9.401, 24.474], [8.072, 2.858, 24.102], [6.328, 1.35, 19.289], [6.328, 5.29, 20.862], [8.072, 4.116, 22.52], [6.327, 1.707, 24.53], [8.071, 8.109, 24.106], [9.82, 4.152, 24.477], [6.324, 0.272, 23.005], [2.85, 5.164, 20.91], [0.98, 2.444, 18.881], [9.655, 6.299, 18.934], [8.08, 9.12, 20.303], [9.661, 3.884, 15.454], [1.072, 2.86, 24.11], [7.962, 10.481, 18.824], [2.823, 5.522, 23.01], [9.817, 9.402, 24.478], [8.006, 7.743, 18.686], [6.268, 2.722, 20.766], [5.091, 2.821, 18.46], [1.406, 2.628, 14.305], [3.201, 7.094, 15.17], [5.549, 0.868, 13.657], [2.92, 6.663, 18.172], [4.977, 8.032, 18.581], [0.249, 9.859, 16.472], [3.366, 1.397, 14.479], [7.583, 10.142, 12.874], [8.533, 2.576, 15.994], [3.106, 8.512, 13.911], [6.437, 8.619, 16.537], [2.99, 0.499, 11.048], [3.755, 4.659, 16.018], [1.321, 5.161, 15.094], [9.5, 6.21, 14.209], [6.252, 6.121, 17.036], [8.026, 2.488, 18.917]]}, "structure_after_r2SCAN": {"cell_angstrom": [10.5, 10.5, 30.0], "elements": "O O O O O O O O O O Si O O Si O Si O Si Si Si O O Si O Si Si O O O O O O O O O Si Si Si Si O O O O Si Si Si Si O O O O O O Si O Si Si Si O Si Si O O O Si O O O O O O O O O Hf O O Hf O O O O Hf Hf O Hf Hf O O O O O O O Hf Hf Hf O O O Hf O O O O Hf O O O O O Hf Hf O O O O Hf O O O Hf Hf O O Hf Hf O O O Hf O Hf O O Hf Hf O Hf O Hf O O O O Sr O Sr Sr O Sr O O Ge Ge Sr Sr O O O O O", "tags": "111111010110011001101100110001111110100000001100101011010100010101000000212212122222111121121111122112211112221212222211212122112222211111212211111111111111111111", "positions_angstrom": [[1.968, 5.114, 10.871], [1.93, 9.672, 12.798], [8.29, 9.527, 10.453], [0.134, 10.456, 11.216], [10.067, 4.01, 10.87], [2.558, 9.545, 15.239], [4.453, 9.65, 7.228], [10.193, 0.236, 13.772], [8.537, 1.467, 6.78], [9.179, 6.463, 11.406], [3.004, 5.934, 11.823], [7.376, 3.233, 5.467], [0.946, 4.693, 7.469], [2.623, 5.52, 14.573], [5.809, 0.107, 11.066], [6.876, 3.673, 9.39], [5.668, 2.308, 6.992], [8.531, 0.326, 13.988], [1.162, 3.68, 10.847], [7.638, 4.477, 6.508], [7.56, 4.639, 10.47], [6.951, 2.122, 9.872], [7.037, 1.801, 6.252], [3.736, 7.984, 9.287], [3.439, 0.469, 15.296], [9.72, 10.045, 9.934], [4.227, 7.091, 6.881], [0.634, 2.072, 7.06], [2.06, 8.692, 7.362], [10.166, 8.32, 12.916], [2.484, 7.34, 12.383], [4.413, 6.132, 11.052], [8.164, 9.807, 15.134], [1.558, 2.692, 12.021], [10.052, 6.775, 16.319], [10.15, 5.696, 7.492], [8.907, 7.292, 12.747], [1.544, 3.213, 7.798], [5.978, 0.838, 9.639], [6.539, 0.26, 5.875], [0.088, 8.867, 9.194], [5.784, 6.479, 8.857], [7.687, 3.846, 8.006], [4.573, 2.698, 8.118], [7.03, 9.342, 11.549], [5.014, 7.254, 10.06], [0.469, 8.68, 7.612], [9.09, 5.178, 6.367], [6.034, 8.255, 10.747], [5.279, 3.87, 9.032], [4.664, 9.034, 13.484], [10.352, 9.984, 6.836], [3.24, 5.008, 13.159], [0.354, 9.735, 12.645], [9.738, 0.863, 8.967], [9.96, 5.658, 15.163], [5.798, 6.813, 7.25], [9.093, 5.214, 10.436], [4.536, 1.378, 9.074], [9.944, 0.983, 7.366], [3.575, 8.362, 7.698], [7.542, 8.12, 12.642], [6.461, 5.6, 6.421], [2.614, 1.374, 16.365], [6.073, 9.755, 7.091], [8.255, 1.908, 14.262], [9.519, 5.755, 8.986], [6.605, 8.215, 6.939], [3.15, 3.108, 7.457], [6.627, 10.364, 8.507], [1.504, 2.949, 9.386], [10.481, 7.232, 7.095], [4.44, 1.553, 22.056], [9.655, 1.655, 16.394], [0.938, 8.274, 23.445], [0.935, 9.528, 21.862], [6.226, 8.165, 20.017], [6.186, 5.689, 22.345], [4.578, 5.395, 18.214], [0.94, 6.802, 22.057], [6.186, 4.315, 23.815], [7.934, 9.53, 21.862], [9.687, 5.691, 22.345], [4.439, 3.022, 23.447], [2.627, 8.316, 19.469], [1.025, 4.144, 19.708], [9.673, 1.548, 18.539], [4.427, 0.392, 18.409], [7.937, 6.805, 22.055], [9.632, 2.954, 19.975], [2.832, 2.901, 19.737], [0.94, 4.276, 21.865], [6.627, 3.186, 15.686], [6.251, 0.161, 20.174], [5.183, 4.417, 16.497], [1.015, 9.402, 19.836], [2.564, 1.401, 18.419], [2.689, 1.875, 23.873], [2.687, 4.316, 23.823], [0.854, 10.547, 18.149], [7.909, 4.038, 19.773], [9.682, 1.876, 23.872], [2.689, 7.126, 23.873], [9.61, 5.482, 20.2], [9.667, 0.173, 20.19], [6.229, 6.754, 18.485], [0.783, 5.465, 18.232], [6.187, 9.566, 23.82], [7.938, 1.558, 22.046], [4.437, 6.804, 22.054], [2.583, 0.268, 20.201], [9.685, 0.44, 22.346], [4.437, 4.11, 19.778], [6.186, 7.124, 23.872], [9.687, 7.126, 23.871], [4.443, 9.529, 21.86], [4.434, 4.277, 21.864], [2.687, 0.44, 22.345], [9.964, 8.19, 19.38], [5.011, 0.335, 15.644], [0.936, 1.553, 22.062], [4.475, 9.277, 19.633], [4.439, 8.274, 23.445], [7.88, 5.348, 18.228], [2.688, 9.567, 23.814], [7.937, 3.024, 23.441], [6.202, 1.473, 18.585], [6.199, 5.444, 20.195], [7.937, 4.282, 21.859], [6.192, 1.873, 23.87], [7.936, 8.274, 23.446], [9.686, 4.318, 23.816], [6.19, 0.437, 22.344], [2.718, 5.346, 20.224], [0.904, 2.642, 18.258], [9.531, 6.482, 18.387], [7.95, 9.302, 19.664], [9.364, 4.206, 15.563], [0.937, 3.026, 23.449], [7.913, 10.699, 18.228], [2.688, 5.688, 22.35], [9.682, 9.567, 23.817], [7.891, 7.92, 18.056], [6.208, 2.85, 20.039], [4.842, 2.934, 17.894], [1.117, 2.544, 14.621], [2.924, 7.063, 14.954], [5.79, 1.544, 13.778], [2.749, 6.804, 17.645], [4.836, 8.175, 17.917], [-0.199, 9.474, 16.175], [3.324, 1.327, 13.881], [7.599, 10.558, 12.667], [8.344, 2.776, 15.889], [3.058, 8.492, 13.736], [6.015, 8.544, 15.534], [2.994, 0.848, 11.535], [3.332, 4.574, 15.679], [0.983, 5.247, 14.6], [8.991, 6.264, 13.994], [6.042, 6.159, 16.342], [7.914, 2.723, 18.024]]}, "run_times": ["melt and quench of 2 cells with the learned potential PET-MAD, 64 runs (162 atoms): 2,434 to 6,188 s each on 4 vCPUs (AMD EPYC, Intel Xeon).", "r²SCAN relaxation, 128 runs (162 atoms): 106 to 1,242 s each on 16 vCPUs (AMD EPYC, Intel Xeon).", "HSE06 single point, 4 runs (162 atoms): 413 to 866 s each on 16 vCPUs (AMD EPYC, Intel Xeon)."]}